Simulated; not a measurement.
{"fragment": "CH2C(CH2)NCHCH", "formula": "C5H6N", "face": "NiSi(010)", "about": "Part of a network of reactions for the thermal atomic layer deposition of NiSi on itself. The slab was cut from the crystal at rev-vdW-DF2's lattice (a = 5.156, b = 3.364, c = 5.600 Å), and is 6.7 Å thick, with its lowest 40% of atoms held and Ni and Si outermost. In rev-vdW-DF2 its surface energy is 16% above that of the lowest face that was tried, (111), at chemical potentials midway between those of the film's equilibria with its two neighbouring solids. In rev-vdW-DF2's tests of this slab with Cl, CO and an adatom, a finer k-mesh than the energies' moved an energy of adsorption by up to 0.01 eV (0.9%), a wider cell (where the site was the same) by 0.05 eV (3.9%), and more held layers by 0.03 eV (2.3%), where the percentages are of those energies' mean size. Large adsorbates in the wide cell also shift the top atoms sideways, by up to 0.5 Å, which those tests don't cover. ", "method": "Plane-wave PAW DFT. rev-vdW-DF2 made the structures and vibrations, from starts that learned potentials proposed, and r²SCAN+rVV10, optB88-vdW and RPBE are single points on those structures. optB88-vdW is close kin to rev-vdW-DF2, so their agreement shows little, and RPBE has no dispersion, so it binds large fragments too weakly. A star marks what is adsorbed. Each fragment is alone in its cell on a clean face, where a film that grows is crowded and rough. Energies are electronic, with no zero-point energy unless they say so. The slab is Ni40Si40, with its lowest 32 atoms held, in a cell of 1.16 nm² by 22.5 Å, with a dipole correction. Its k-mesh is 2×2 shifted for structures and 3×3 shifted for energies, which are extrapolated from a Gaussian smearing of 0.2 eV. Each energy had a search for lower electronic states. rev-vdW-DF2's also tested for a magnet, and the other methods have spin only where it found one. Free molecules and solids were relaxed in rev-vdW-DF2 too, in cells and meshes of their own, and each method has one cutoff for them and the slab. Atoms count as bonded within 1.22 times the sum of their covalent radii plus 0.1 Å, and hollows of different stacking aren't told apart. Wavenumbers are with the slab held still, so by the reduced mass the stretch of a bond to one of its atoms is too low, by up to about half where that atom is much the lighter.", "search": "The learned potential PET-MAD relaxed 112 starts, which were made by docking it at random sites. It then tried 96 changes to the lowest. Another learned potential relaxed 144 more starts. DFT relaxed 3 of the proposed structures.", "known_errors": ["Against 9 binding energies of H, O and small molecules on Ru, Rh and Ir, derived from measurements, the mean absolute error was 0.33 eV (29% of the mean size) in rev-vdW-DF2, 0.49 (43%) in r²SCAN+rVV10, 0.33 (29%) in optB88-vdW and 0.29 (25%) in RPBE. In rev-vdW-DF2, all of them were too strong. RPBE's error is mostly that of NH₃ and two alkanes, which it binds too weakly or not at all. In rev-vdW-DF2, 7 differences between them of over 0.2 eV (0.61 on average) were 25% off, and 100% had the right sign. So rev-vdW-DF2 missed our pass mark (0.2 eV and 25%, with differences under 50% off and 85% right in sign). Trends between faces are barely tested. No measured case had a halogen, a precursor or a large ligand, or was on Mo or a compound.", "A random 75 early fragments were searched again, about three times as hard and from another seed. In rev-vdW-DF2 that found a state over 0.1 eV lower (3% of a mean formation energy) in 6 of them, by at most 0.8 eV. The larger ones among them had had about 50 to 65 starts on PET-MAD, where later ones have 112."], "first_starts_that_became_something_else_on_PET-MAD": {"cyclo[C(CH2)CH2CHCHN]*": 9, "cyclo[C(NCHCH)CH2CH2]*": 2, "CH2C(CH2)NCCH* + H*": 1, "cyclo[CHCHN(C(CH2)2)]*": 1, "others": 1}, "formation_energy_eV": {"reaction": "5 CH4(g) + NH3(g) → CH2C(CH2)NCHCH* + 8.5 H2(g)", "rev-vdW-DF2": 4.12, "r²SCAN+rVV10": 4.44, "optB88-vdW": 4.08, "RPBE": 6.24, "range": "2.16 eV, 46% of their mean size (0.36 eV without RPBE)", "signs": "agree"}, "in_rev-vdW-DF2": {"bonded": "C to 1 Ni and 1 Si; N to 1 Si; C to 1 Si; C to 1 Ni", "bonds_to_the_slab_Å": {"C1–Si(s)": [1.86], "C1–Ni(s)": [2.27], "N5–Si(s)": [1.8], "C7–Si(s)": [1.96], "C10–Ni(s)": [2.21]}, "own_bonds_Å": {"C1–C3": 1.39, "C3–N5": 1.35, "N5–C6": 1.44, "C6–C7": 1.48, "C6–C10": 1.38}, "bader_charge_e": -1.93, "bader_charges_e": {"C1": -0.79, "C3": 0.45, "N5": -1.46, "C6": 0.28, "C7": -0.57, "C10": -0.11}, "work_function_eV": {"clean": 5.01, "with_it": 4.22}, "d_band_centre_of_the_bonded_atoms_when_clean_eV": -1.77, "largest_move_of_a_slab_atom_Å": 0.18, "poses_and_their_eV_above_it_on_the_structures_mesh": [["C to 1 Ni and 1 Si; N to 1 Si; C to 1 Si; C to 1 Ni", 0.0], ["C to 1 Si (×2); N to 1 Si; C to 1 Ni", 0.08], ["C to 1 Ni and 1 Si; N to 1 Si; C to 1 Ni; C to 1 Si", 0.28]], "structure_Å": "C1 0.00 0.00 1.66; H2 0.68 -0.48 2.37; C3 -0.58 1.17 2.12; H4 -0.21 1.60 3.07; N5 -1.63 1.82 1.57; C6 -1.98 3.16 1.96; C7 -0.89 4.15 1.88; H8 -0.02 3.83 2.48; H9 -1.21 5.14 2.25; C10 -3.31 3.44 2.23; H11 -3.57 4.44 2.58; H12 -3.99 2.62 2.46; Si(s) -0.17 -0.82 -0.01; Ni(s) 1.35 0.89 0.06; Si(s) -2.30 1.69 -0.10; Si(s) -0.16 4.34 0.07; Ni(s) -3.75 3.47 0.07"}, "run_times": ["a search for a fragment's poses with the learned potential PET-MAD (92 atoms): 1,069 s on 16 vCPUs (Intel Xeon).", "relaxations with a learned potential, and not DFT (92 atoms): 23 s on one shared H100.", "rev-vdW-DF2 relaxation of a slab, 4 runs (80 to 92 atoms): 40 to 298 s each on 16 vCPUs (AMD EPYC, Intel Xeon).", "rev-vdW-DF2 single point on a slab, with a search for lower electronic states, 4 runs (80 to 92 atoms): 25 to 662 s each on 16 vCPUs (AMD EPYC, Intel Xeon).", "r²SCAN+rVV10 single point on a slab, with a search for lower electronic states, 2 runs (80 to 92 atoms): 232 to 243 s each on 16 vCPUs (Intel Xeon).", "optB88-vdW single point on a slab, with a search for lower electronic states, 2 runs (80 to 92 atoms): 48 to 146 s each on 16 vCPUs (Intel Xeon).", "RPBE single point on a slab, with a search for lower electronic states, 2 runs (80 to 92 atoms): 28 to 47 s each on 16 vCPUs (AMD EPYC, Intel Xeon).", "rev-vdW-DF2 force constants of an adsorbate by finite differences in the DFT code, 2 runs (92 atoms): 676 to 1,292 s each on 16 vCPUs (AMD EPYC, Intel Xeon)."]}